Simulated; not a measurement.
{"material": "amorphous SiO₂/largely crystalline HfO₂ with an oxide layer of 75% Ta and 25% Be", "family": "dipole layers between amorphous silica and largely crystalline hafnia", "design": {"dopant": "Ta", "codopant": "Be", "share": 25}, "added_cations_1e14_per_cm2": {"Be": 1.81, "Ta": 5.44}, "method": "Learned potentials made this structure. NEP89 quenched the two films, and PET-MAD relaxed them, and then, with every mass set to 25 u, melted the middle of the stack at 5000 K, held it at 3200 K for 4.5 ps, cooled it to 1400 K in 9 ps and then to 100 K, and relaxed it. r²SCAN at 500 eV (PAW, Γ point, dipole correction) then relaxed it for up to 12 steps, towards 0.12 eV/Å. Atoms tagged 0 stayed where the potentials put them, and those tagged 2 moved as one body. The undoped stacks' and crystalline oxides' values were calculated beforehand in the DFT code, with the same PAW files. A threshold shift is the vacuum step of a blank, which is the same stack with a layer of HfO₂, less this stack's.", "check_against_measurements": "This method missed its check: for six elements, differences between mean shifts were 0.32 V off, where 0.25 was allowed and predicting no change gives 0.44. That supports a large change's direction, and not its size. The other quantities are unchecked. No measured shift was compared for Be.", "limits": "There is no silicon channel, gate metal or fixed charge, and the layer was put at the interface by hand. The potentials have no explicit long-range electrostatics. PET-MAD's energies favour large dipoles more than r²SCAN's do, so it probably exaggerates differences between layers. The slab's free faces can set its gap. The melt's height is fixed by an assumed volume for each oxide, which the added thickness mostly repeats.", "note": "This is one small glass. Its step scatters from glass to glass by 0.6 to 1.2 V, depending on the layer, so only the mean of many is a prediction. A state's shares are as the DFT code divides it among the atoms, and another division would give other shares.", "zero_of_the_shifts": "The blank only adds HfO₂ to HfO₂, which should shift nothing, yet its vacuum step lies 0.26 ± 0.05 V from that of the stack with no layer, for an unknown cause. So the zero of these shifts is unsure by about that much, and those from the blank were mostly more negative than the measured ones. This layer's mean shift is negative from the blank and positive from the stack with no layer, so the calculation doesn't show which way it moves a threshold.", "threshold_shift_of_all_cells_V": {"mean": -0.051, "standard_error": 0.069, "cells": 128, "mean_from_the_stack_with_no_layer": 0.214}, "r2SCAN": {"vacuum_step_hafnia_less_silica_eV": -1.891, "slab_gap_eV": 3.536, "highest_filled_state_shares": {"Si": 0.02, "O": 0.95, "Hf": 0.02, "Be": 0.0, "Ta": 0.01}, "lowest_empty_state_shares": {"Si": 0.0, "O": 0.36, "Hf": 0.09, "Be": 0.01, "Ta": 0.54}, "threshold_shift_V": 0.059, "largest_force_left_eV_per_angstrom": 0.055, "dopants": {"Be": {"effective_coordination_number": 3.41, "oxygen_bond_angstrom": 1.589, "share_of_its_oxygens_on_Si": 0.14, "share_of_its_oxygens_on_Hf": 0.71}, "Ta": {"effective_coordination_number": 5.03, "oxygen_bond_angstrom": 1.945, "share_of_its_oxygens_on_Si": 0.3, "share_of_its_oxygens_on_Hf": 0.63}}, "Si_O_Si_bridges": 43, "oxygens_on_one_Si": 10, "O_O_bonds": 0}, "structure_from_the_learned_potentials": {"cell_angstrom": [10.5, 10.5, 29.0], "elements": "Si O O O O Si O Si O O O O O O O O Si O O O O Si Si O Si Si Si Si O O O O O O O O O Si O O O Si Si O O O Si O Si Si Si Si O O Si O O O O O O O Si Si O O Si Si O Si O O Hf O O O Hf O O Hf O Hf Hf Hf O O O Hf Hf Hf O O O O O O O O O O O Hf O Hf Hf O O O Hf Hf O Hf O Hf O O O O O Hf Hf O O O O O Hf O O O O Hf Hf O Hf O O O O O O O Hf Hf O O O O O O O Be O O O O O Ta Ta O O O O O Ta Ta Be Ta Ta", "tags": "1111100110011010000000000111011101111111110010011001101101101011000000012121111111212112121212121221222211211111112122222122211122122111222212221111111111111111111111111", "positions_angstrom": [[2.841, 0.273, 10.993], [5.474, 0.6, 16.1], [8.417, 0.278, 13.925], [3.392, 9.843, 12.244], [4.169, 0.368, 10.116], [8.188, 0.898, 6.706], [1.486, 5.811, 5.057], [4.593, 10.332, 13.245], [0.42, 7.478, 11.541], [5.612, 6.841, 7.054], [10.018, 4.666, 8.317], [8.616, 3.673, 10.458], [7.638, 9.256, 16.325], [2.063, 1.444, 7.677], [8.88, 8.86, 10.224], [3.98, 1.221, 5.729], [5.26, 0.381, 6.299], [0.76, 6.857, 7.373], [5.217, 0.581, 7.9], [10.128, 4.132, 5.81], [8.543, 2.496, 7.033], [6.962, 6.324, 7.852], [1.515, 7.2, 5.966], [6.756, 0.891, 5.894], [4.861, 9.972, 9.008], [1.085, 6.611, 12.768], [9.412, 2.254, 10.785], [7.395, 0.97, 12.874], [9.312, 0.175, 5.732], [6.317, 5.476, 9.067], [9.969, 6.986, 16.232], [2.302, 5.772, 12.09], [3.102, 7.544, 6.18], [9.681, 3.938, 15.301], [6.089, 10.47, 12.613], [1.652, 1.062, 14.823], [6.278, 9.412, 9.626], [9.199, 4.979, 14.202], [1.69, 10.416, 9.894], [10.254, 1.563, 9.466], [8.57, 6.361, 11.201], [5.334, 5.343, 10.347], [1.259, 4.335, 5.771], [4.125, 8.691, 8.315], [1.754, 5.721, 9.567], [7.865, 5.227, 6.987], [2.407, 1.551, 6.047], [9.04, 8.574, 12.814], [9.719, 9.827, 13.641], [0.943, 5.465, 8.194], [9.067, 4.085, 7.066], [7.77, 9.144, 9.048], [9.551, 3.769, 18.041], [0.387, 9.993, 7.596], [9.318, 7.808, 11.407], [6.736, 2.203, 13.729], [1.448, 0.438, 5.351], [8.21, 1.319, 11.482], [4.308, 6.646, 10.531], [7.754, 7.709, 8.285], [10.452, 2.671, 11.972], [8.077, 10.421, 8.051], [8.027, 4.828, 11.491], [2.978, 5.631, 10.63], [0.643, 8.482, 5.414], [5.111, 9.277, 5.975], [0.287, 9.986, 5.973], [4.492, 8.036, 6.858], [2.027, 2.975, 5.313], [0.948, 0.635, 8.598], [1.867, 4.512, 7.274], [3.999, 4.34, 10.356], [8.451, 9.645, 22.404], [5.992, 9.496, 20.237], [4.571, 9.638, 23.89], [7.656, 5.787, 17.672], [10.126, 0.87, 19.787], [4.732, 4.086, 14.9], [8.662, 9.705, 20.292], [2.105, 9.563, 18.582], [4.21, 1.248, 14.002], [2.234, 6.197, 18.456], [0.617, 0.883, 23.501], [2.828, 4.245, 15.634], [7.336, 0.896, 22.121], [8.638, 6.021, 20.21], [6.401, 1.238, 18.923], [5.868, 0.891, 23.515], [7.488, 9.847, 18.647], [3.208, 6.129, 22.41], [3.43, 9.611, 20.288], [1.762, 9.631, 23.929], [3.539, 6.21, 20.296], [4.571, 6.132, 23.892], [0.932, 7.925, 18.029], [1.763, 6.128, 23.929], [1.658, 7.478, 14.031], [7.016, 6.144, 23.943], [1.766, 2.63, 23.928], [0.658, 6.254, 19.883], [4.621, 4.388, 21.927], [0.619, 7.881, 23.506], [4.617, 0.886, 21.929], [0.618, 4.381, 23.505], [2.212, 2.488, 18.388], [0.872, 2.434, 20.084], [4.574, 2.64, 23.884], [3.834, 2.651, 20.005], [7.757, 2.744, 18.342], [9.939, 7.833, 19.731], [8.561, 8.119, 18.286], [4.747, 0.743, 19.818], [6.854, 2.921, 16.55], [10.336, 4.286, 19.883], [9.864, 0.895, 21.917], [3.849, 4.81, 17.958], [9.868, 7.89, 21.922], [4.621, 7.88, 21.932], [9.821, 9.644, 23.875], [5.868, 4.391, 23.517], [8.454, 6.144, 22.41], [1.326, 3.373, 16.767], [7.339, 7.892, 22.124], [7.017, 2.642, 23.937], [7.014, 9.642, 23.934], [0.654, 9.537, 20.004], [4.744, 4.578, 19.69], [8.784, 0.877, 18.227], [2.09, 0.881, 22.113], [9.822, 6.139, 23.883], [5.594, 9.0, 17.972], [8.452, 2.645, 22.406], [3.207, 9.632, 22.412], [1.704, 4.345, 19.075], [3.242, 0.544, 15.778], [0.289, 0.225, 12.836], [9.866, 4.393, 21.921], [2.094, 7.88, 22.12], [7.338, 4.398, 22.126], [2.09, 4.38, 22.115], [8.788, 2.634, 20.266], [9.824, 2.641, 23.877], [5.87, 7.888, 23.519], [3.206, 2.632, 22.407], [10.468, 5.691, 13.462], [3.616, 2.455, 16.434], [5.99, 6.521, 19.629], [6.394, 4.914, 11.482], [2.5, 1.667, 11.753], [4.497, 9.322, 14.554], [2.325, 9.314, 16.449], [10.311, 3.723, 16.638], [2.096, 6.132, 16.356], [3.473, 7.873, 18.488], [1.947, 3.55, 13.994], [8.153, 6.058, 14.833], [3.518, 0.625, 18.193], [1.288, 1.962, 13.148], [5.806, 9.105, 16.087], [10.397, 9.246, 15.008], [6.092, 7.285, 15.85], [8.391, 4.315, 12.967], [1.043, 0.818, 18.196], [6.642, 4.126, 19.338], [8.014, 7.054, 16.446], [5.619, 2.481, 15.239], [7.373, 5.688, 19.241], [4.839, 7.971, 19.832], [1.03, 7.904, 15.795]]}, "structure_after_r2SCAN": {"cell_angstrom": [10.5, 10.5, 29.0], "elements": "Si O O O O Si O Si O O O O O O O O Si O O O O Si Si O Si Si Si Si O O O O O O O O O Si O O O Si Si O O O Si O Si Si Si Si O O Si O O O O O O O Si Si O O Si Si O Si O O Hf O O O Hf O O Hf O Hf Hf Hf O O O Hf Hf Hf O O O O O O O O O O O Hf O Hf Hf O O O Hf Hf O Hf O Hf O O O O O Hf Hf O O O O O Hf O O O O Hf Hf O Hf O O O O O O O Hf Hf O O O O O O O Be O O O O O Ta Ta O O O O O Ta Ta Be Ta Ta", "tags": "1111100110011010000000000111011101111111110010011001101101101011000000012121111111212112121212121221222211211111112122222122211122122111222212221111111111111111111111111", "positions_angstrom": [[2.808, 0.2, 10.929], [5.471, 0.33, 15.864], [8.355, 0.143, 13.754], [3.354, 9.666, 12.078], [4.146, 0.393, 10.083], [8.188, 0.898, 6.706], [1.486, 5.811, 5.057], [4.61, 10.107, 13.028], [0.358, 7.292, 11.38], [5.612, 6.841, 7.054], [10.018, 4.666, 8.317], [8.552, 3.579, 10.276], [7.607, 8.985, 16.045], [2.063, 1.444, 7.677], [8.852, 8.819, 10.22], [3.98, 1.221, 5.729], [5.26, 0.381, 6.299], [0.76, 6.857, 7.373], [5.217, 0.581, 7.9], [10.128, 4.132, 5.81], [8.543, 2.496, 7.033], [6.962, 6.324, 7.852], [1.515, 7.2, 5.966], [6.756, 0.891, 5.894], [4.861, 9.972, 9.008], [1.031, 6.453, 12.612], [9.366, 2.189, 10.658], [7.362, 0.817, 12.665], [9.312, 0.175, 5.732], [6.325, 5.454, 9.048], [9.905, 6.8, 15.949], [2.294, 5.625, 12.027], [3.102, 7.544, 6.18], [9.766, 3.55, 14.98], [6.094, 10.279, 12.389], [1.639, 0.932, 14.691], [6.271, 9.408, 9.625], [9.219, 4.684, 13.997], [1.66, 10.348, 9.85], [10.25, 1.544, 9.375], [8.472, 6.261, 11.106], [5.315, 5.249, 10.286], [1.259, 4.335, 5.771], [4.125, 8.691, 8.315], [1.762, 5.717, 9.544], [7.865, 5.227, 6.987], [2.407, 1.551, 6.047], [9.053, 8.394, 12.769], [9.68, 9.714, 13.532], [0.943, 5.465, 8.194], [9.067, 4.085, 7.066], [7.76, 9.144, 9.039], [9.584, 3.492, 17.738], [0.387, 9.993, 7.596], [9.269, 7.681, 11.323], [6.671, 2.048, 13.475], [1.448, 0.438, 5.351], [8.186, 1.202, 11.299], [4.314, 6.556, 10.533], [7.754, 7.709, 8.285], [10.412, 2.59, 11.838], [8.077, 10.421, 8.051], [7.97, 4.703, 11.341], [2.986, 5.547, 10.574], [0.643, 8.482, 5.414], [5.111, 9.277, 5.975], [0.287, 9.986, 5.973], [4.492, 8.036, 6.858], [2.027, 2.975, 5.313], [0.948, 0.635, 8.598], [1.867, 4.512, 7.274], [3.977, 4.262, 10.221], [8.445, 9.403, 22.096], [5.991, 9.268, 19.956], [4.564, 9.396, 23.582], [7.677, 5.46, 17.44], [10.101, 0.633, 19.48], [4.764, 3.938, 14.663], [8.647, 9.481, 19.977], [2.085, 9.344, 18.318], [4.218, 1.008, 13.806], [2.198, 5.977, 18.18], [0.611, 0.641, 23.193], [2.905, 4.113, 15.464], [7.33, 0.654, 21.813], [8.608, 5.776, 19.932], [6.395, 1.015, 18.634], [5.862, 0.649, 23.207], [7.465, 9.626, 18.339], [3.202, 5.887, 22.102], [3.43, 9.379, 19.985], [1.756, 9.389, 23.621], [3.524, 5.972, 19.993], [4.565, 5.89, 23.584], [0.875, 7.734, 17.757], [1.757, 5.886, 23.621], [1.571, 7.399, 13.822], [7.01, 5.902, 23.635], [1.76, 2.388, 23.62], [0.604, 6.023, 19.552], [4.615, 4.146, 21.619], [0.613, 7.64, 23.198], [4.611, 0.644, 21.621], [0.612, 4.139, 23.196], [2.191, 2.26, 18.154], [0.858, 2.197, 19.811], [4.568, 2.398, 23.576], [3.83, 2.414, 19.707], [7.745, 2.523, 18.05], [9.895, 7.611, 19.428], [8.474, 7.849, 18.028], [4.749, 0.504, 19.514], [6.841, 2.69, 16.283], [10.331, 4.05, 19.587], [9.858, 0.653, 21.609], [3.822, 4.592, 17.633], [9.862, 7.648, 21.614], [4.615, 7.639, 21.624], [9.815, 9.403, 23.567], [5.861, 4.149, 23.209], [8.448, 5.902, 22.102], [1.383, 3.177, 16.544], [7.333, 7.651, 21.816], [7.011, 2.4, 23.629], [7.007, 9.4, 23.626], [0.632, 9.306, 19.732], [4.707, 4.342, 19.386], [8.763, 0.643, 17.917], [2.084, 0.639, 21.805], [9.816, 5.897, 23.575], [5.528, 8.774, 17.722], [8.446, 2.403, 22.098], [3.201, 9.39, 22.104], [1.741, 4.12, 18.878], [3.236, 0.347, 15.571], [0.234, 0.124, 12.725], [9.859, 4.151, 21.613], [2.088, 7.638, 21.812], [7.332, 4.156, 21.818], [2.084, 4.138, 21.807], [8.778, 2.397, 19.963], [9.818, 2.399, 23.569], [5.864, 7.646, 23.211], [3.2, 2.391, 22.098], [10.445, 5.505, 13.311], [3.688, 2.26, 16.168], [5.967, 6.28, 19.322], [6.342, 4.755, 11.416], [2.463, 1.57, 11.714], [4.537, 9.034, 14.271], [2.347, 9.102, 16.211], [10.363, 3.42, 16.356], [2.059, 5.962, 16.106], [3.426, 7.636, 18.213], [1.971, 3.435, 13.845], [8.124, 5.673, 14.68], [3.488, 0.419, 17.912], [1.21, 1.882, 13.057], [5.774, 8.854, 15.819], [10.349, 9.175, 14.922], [6.051, 7.006, 15.666], [8.397, 4.088, 12.753], [1.017, 0.588, 17.921], [6.601, 3.869, 19.08], [7.95, 6.752, 16.217], [5.565, 2.293, 14.995], [7.344, 5.427, 18.987], [4.834, 7.743, 19.521], [0.953, 7.761, 15.586]]}, "run_times": ["melt and quench of 2 cells with the learned potential PET-MAD, 64 runs (169 atoms): 2,091 to 5,476 s each on 4 vCPUs (AMD EPYC, Intel Xeon).", "r²SCAN relaxation, 128 runs (169 atoms): 141 to 1,250 s each on 16 vCPUs (AMD EPYC, Intel Xeon).", "HSE06 single point, 4 runs (169 atoms): 439 to 1,078 s each on 16 vCPUs (AMD EPYC, Intel Xeon)."]}